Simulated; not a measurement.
{"formula": "ZrPt2Zn3", "space_group": "P6/mmm", "property": "relaxed structure and formation energy", "method": {"name": "r²SCAN", "program": "our DFT code", "known_error": "On alloys and other crystals with few anions or none in our tests, it missed measured formation enthalpies by 0.05 eV per atom and volumes by 1.5% on average. Its competing phases and elements may have used any of our builds. Put on one zero, their energies agreed within 0.13 meV per atom in nine of ten, but about one magnetic run in fifty ended in another state."}, "notes": ["A learned potential took the relaxation's first steps, and DFT finished it. No distortion of lower symmetry was looked for, except any that an order of spins or orbitals brings, so the crystal may be unstable against one.", "The values with spin–orbit coupling rest on a further run, with no atom moved. All the others leave it out. In our tests on six compounds, our DFT code and VASP differed by 0.01 eV per atom on average in the coupling's effect on the formation energy.", "The hull is built from a list of measured and predicted phases of these elements, in the same method. Most of those were relaxed by a learned potential and then loosely by DFT, which in a few left the potential's cell as it was.", "In our tests the cohesive energies of 22 transition metals missed by 0.4 eV per atom on average, and a compound carries its elements' errors in proportion.", "The states at the Fermi level are averaged over about 0.1 eV.", "The formation energy is relative to ω-Zr (lower in r²SCAN than its usual form), fcc Pt and hcp Zn.", "Our list of phases has no other structure of this formula, so none was compared."], "structure": {"cell": {"a": 5.068, "c": 4.32}, "sites": [["Zr", "1a", 0, 0, 0], ["Pt", "2c", "1/3", "2/3", 0], ["Zn", "3g", 0.5, 0, 0.5]], "relaxed_in": "r²SCAN", "before_relaxation": {"source": "a calculated one from the Alexandria database", "space_group": "P6/mmm", "cell": {"a": 5.108, "c": 4.383}, "sites": [["Zr", "1a", 0, 0, 0], ["Pt", "2c", "1/3", "2/3", 0], ["Zn", "3g", 0.5, 0, 0.5]]}}, "values": {"formation_energy_eV_per_atom": -0.693, "energy_above_hull_meV_per_atom": 24, "cohesive_energy_eV_per_atom": 4.27, "band_gap_eV": 0.0, "states_at_fermi_level_per_eV_per_atom": 0.54, "unenhanced_sommerfeld_coefficient_mJ_per_K2_per_mol_of_atoms": 1.28, "density_g_per_cm3": 11.71, "volume_Å3_per_atom": 16.01, "magnetic_order": "none", "formation_energy_with_spin_orbit_eV_per_atom": -0.681, "band_gap_with_spin_orbit_eV": 0.0, "states_at_fermi_level_with_spin_orbit_per_eV_per_atom": 0.53, "dimensions_of_bonding": 3, "is_polar": false, "nearest_neighbours_Å": {"Zn–Zn": 2.53, "Pt–Zn": 2.61, "Zr–Pt": 2.93}, "neighbours": {"Zr": "6 Pt at 2.93 Å and 12 Zn at 3.33 Å", "Pt": "6 Zn at 2.61 Å, 3 Zr at 2.93 Å and 3 Pt at 2.93 Å", "Zn": "4 Zn at 2.53 Å, 4 Pt at 2.61 Å and 4 Zr at 3.33 Å [distorted icosahedron]"}, "lowest_mixture_of_other_formulas": [{"formula": "PtZn3", "space_group": "I4/mmm", "share_of_atoms": 0.444, "formation_energy_eV_per_atom": -0.441, "structure_is_from": "the Materials Project"}, {"formula": "ZrPtZn", "space_group": "Cmcm", "share_of_atoms": 0.333, "formation_energy_eV_per_atom": -0.914, "structure_is_from": "Alexandria"}, {"formula": "ZrPt2Zn", "space_group": "Pmmn", "share_of_atoms": 0.222, "formation_energy_eV_per_atom": -0.978, "structure_is_from": "OQMD"}], "energy_above_that_mixture_meV_per_atom": 24}, "notes_on_the_results": {"notes": ["No lower state came from starting with parallel or opposed spins."]}, "run_times": {"relaxation_and_ground_state": ["The learned potential PET-MAD, first guess at the structure, which DFT may not use (6 atoms): 11 s on 4 vCPUs (AMD EPYC).", "Our DFT code, r²SCAN single point, 10 runs: from 5 s (6 atoms, 392 k-points, light settings) to 38 s (12 atoms, 192 k-points, spin-polarised, light settings) on 4 vCPUs (AMD EPYC), summing to 2.2 min.", "Our DFT code, r²SCAN relaxation (6 atoms, 576 k-points, 5 steps): 12 s on 4 vCPUs (AMD EPYC).", "Our DFT code, r²SCAN relaxation (6 atoms, 1,200 k-points, 4 steps): 8 s on 16 vCPUs (AMD EPYC).", "Our DFT code, r²SCAN single point with band energies (6 atoms, 576 k-points, bands at 192 k-points): 12 s on 4 vCPUs (AMD EPYC).", "Our DFT code, r²SCAN single point with density of states (6 atoms, 252 k-points, 2,016-point k-mesh for the density of states): 9 s on 4 vCPUs (AMD EPYC).", "Our DFT code, r²SCAN+SOC single point with density of states (6 atoms, 252 k-points, 2,016-point k-mesh for the density of states): 13 s on 16 vCPUs (AMD EPYC).", "Together these used 17 vCPU-minutes."]}}